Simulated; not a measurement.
{"formula": "CsRbAuBr", "space_group": "R3m", "property": "Mössbauer parameters", "of": {"nucleus": "197Au"}, "method": {"name": "r²SCAN+rVV10", "program": "dft", "known_error": "Those of linear gold(I) were 11 to 38% too small, and those of square-planar gold(III) up to 1.9 mm/s off, most of all where the measured one is near zero."}, "notes": ["Spin–orbit coupling is left out, which can move the gradients at and beside Au. In our tests it moved some heavy elements' by next to nothing, and Bi's in Bi₂Se₃ by over half.", "The line was fitted to shifts from −1.47 to +2.45 mm/s, so one outside that range may be further off.", "The remaining notes are on the crystal's structure and ground state.", "In our tests on compounds of Rh, Ir, Pd, Pt or Au with oxygen or a halogen, the gap in r²SCAN+rVV10 was typically 30 to 50% narrower than HSE06's, which may itself be too wide."], "structure": {"cell": {"a": 4.928, "c": 24.638}, "sites": [["Cs", "3a", 0, 0, 0], ["Rb", "3a", 0, 0, 0.4994], ["Au", "3a", 0, 0, 0.2463], ["Br", "3a", 0, 0, 0.7554]], "relaxed_in": "r²SCAN+rVV10", "starting_structure": "a calculated one from the Alexandria database"}, "values": {"sites": {"Au": {"isomer_shift_mm_per_s": null, "quadrupole_splitting_mm_per_s": 0.06, "Vzz_1e21_V_per_m2": 0.52, "asymmetry": 0, "Vzz_axis": "along c"}}}, "ground_state": {"method": "r²SCAN+rVV10", "program": "dft", "energy_above_hull_meV_per_atom": 74, "magnetic_order": "none"}, "notes_on_the_results": {"notes": ["The parameters are for atoms at rest. Velocities are for the γ ray of 77.3 keV. The splitting has the sign of eQVzz, for the ground level's tabulated quadrupole moment Q of +547 mb (Stone, IAEA, INDC(NDS)-0833, 2021).", "At Au the isomer shift comes out as +8.69 mm/s.", "By Löwdin's projections in the DFT code, Au's d orbitals hold 9.89 electrons, and dxy + dx²−y² − (dxz + dyz)/2 − dz² is 0.00, with z along the axis of Vzz. These counts move charge from anions to cations, so they compare only between sites with like neighbours, and to about 0.03 electron. A positive imbalance makes Vzz more positive, but uneven p orbitals, which aren't counted, often outweigh it.", "The isomer shift is against a source in Pt, from the density at the nucleus by a straight line that is fitted to the measured shifts of 12 sites. It misses those by nearly a fifth of their range, so the shift isn't given as a value."]}, "run_times": {"this_property": ["r²SCAN+rVV10 single point with electric field gradients (4 atoms, 256 k-points): 13 s on 4 vCPUs (Intel Xeon).", "r²SCAN+rVV10 single point (4 atoms, 256 k-points): 23 s on 4 vCPUs (Intel Xeon).", "Together these used 2.4 vCPU-minutes."]}}